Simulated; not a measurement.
{"formula": "Mn2CoPt", "space_group": "P4/mmm", "property": "relaxed structure and formation energy", "method": {"name": "r²SCAN", "program": "dft", "known_error": "On magnetic metals in our tests, it missed measured formation enthalpies by 0.08 eV per atom and volumes by 2% on average. Its competing phases and elements may have used any of our builds. Put on one zero, their energies agreed within 0.13 meV per atom in nine of ten, but about one magnetic run in fifty ended in another state."}, "notes": ["A learned potential took the relaxation's first steps, and DFT finished it. No distortion of lower symmetry was looked for, except any that an order of spins or orbitals brings, so the crystal may be unstable against one.", "The values with spin–orbit coupling rest on a further run, with no atom moved and the spins started along c. All the others leave it out.", "The hull is built from a list of measured and predicted phases of these elements, in the same method. Most of those were relaxed by a learned potential and then loosely by DFT, which in a few left the potential's cell as it was.", "In our tests the cohesive energies of 22 transition metals missed by 0.4 eV per atom on average, and a compound carries its elements' errors in proportion.", "The states at the Fermi level are averaged over about 0.1 eV.", "The formation energy is relative to antiferromagnetic δ-Mn (lower in r²SCAN than its usual form), ferromagnetic fcc Co (lower in r²SCAN than its usual form) and fcc Pt.", "r²SCAN puts the magnetic metals Cr, Fe and Co too low in energy beside many of their compounds, so one that has been made can seem unstable, most of all where that element is among its competing phases. In our tests, the formation energies of CoSb, Co₂P, Zr₂Co, HfCo₂, FeGe, FeSi and Cr₃Si lay about 0.1 to 0.2 eV per atom above measured ones, but those of Pt's alloys with Cr or Fe (CrPt₃, FePt, FePt₃ and Fe₃Pt) lay about as far below.", "r²SCAN can give a metal moments that are too large, or that the real one lacks, and can choose the wrong order.", "r²SCAN's large moments on Mn made several metals' volumes over 5% too large in our tests."], "structure": {"cell": {"a": 2.956, "c": 6.087}, "sites": [["Mn", "2g", 0, 0, 0.2275], ["Co", "1c", 0.5, 0.5, 0], ["Pt", "1d", 0.5, 0.5, 0.5]], "relaxed_in": "r²SCAN", "before_relaxation": {"source": "a calculated one from the Alexandria database", "space_group": "P4/mmm", "cell": {"a": 2.962, "c": 6.141}, "sites": [["Mn", "2g", 0, 0, 0.2276], ["Co", "1c", 0.5, 0.5, 0], ["Pt", "1d", 0.5, 0.5, 0.5]]}}, "values": {"formation_energy_eV_per_atom": -0.427, "energy_above_hull_meV_per_atom": 48, "cohesive_energy_eV_per_atom": 4.64, "band_gap_eV": 0.0, "states_at_fermi_level_per_eV_per_atom": 0.44, "unenhanced_sommerfeld_coefficient_mJ_per_K2_per_mol_of_atoms": 1.03, "density_g_per_cm3": 11.36, "volume_Å3_per_atom": 13.3, "magnetic_order": "ferromagnetic", "kind_of_order_is_decided_in_this_method": true, "net_moment_μB_per_formula_unit": 9.06, "formation_energy_with_spin_orbit_eV_per_atom": -0.418, "band_gap_with_spin_orbit_eV": 0.0, "states_at_fermi_level_with_spin_orbit_per_eV_per_atom": 0.43, "dimensions_of_bonding": 3, "is_polar": false, "nearest_neighbours_Å": {"Mn–Co": 2.51, "Mn–Pt": 2.67}, "neighbours": {"Mn": "4 Co at 2.51 Å, 4 Pt at 2.67 Å and 5 Mn (1 at 2.77 and 4 at 2.96 Å)", "Co": "8 Mn at 2.51 Å, 4 Co at 2.96 Å and 2 Pt at 3.04 Å", "Pt": "8 Mn at 2.67 Å, 4 Pt at 2.96 Å and 2 Co at 3.04 Å"}, "lowest_mixture_of_other_formulas": [{"formula": "MnPt", "space_group": "P4/mmm", "share_of_atoms": 0.5, "formation_energy_eV_per_atom": -0.76, "structure_is_from": "the Materials Project"}, {"formula": "MnCo2", "space_group": "Cmmm", "share_of_atoms": 0.25, "formation_energy_eV_per_atom": -0.151, "structure_is_from": "our own calculations"}, {"formula": "Mn2Co", "space_group": "I4/mmm", "share_of_atoms": 0.25, "formation_energy_eV_per_atom": -0.227, "structure_is_from": "our own calculations"}], "energy_above_that_mixture_meV_per_atom": 48}, "notes_on_the_results": {"notes": ["Another structure of this formula, one built by analogy with a form of Mn₂RhPt, in space group Fm-3m, lies 3 meV per atom below the crystal, which counts as a tie, and has nearly the same volume."]}, "run_times": {"relaxation_and_ground_state": ["The learned potential PET-OMat, first guess at the structure, which DFT may not use (4 atoms): 9 s on 4 vCPUs (AMD EPYC).", "r²SCAN single point, 17 runs (spin-polarised): from 6 s (4 atoms, 192 k-points) to 29 s (8 atoms, 768 k-points) on 4 vCPUs (Intel Xeon), summing to 4.5 min.", "r²SCAN relaxation (4 atoms, 726 k-points, spin-polarised, 5 steps): 15 s on 4 vCPUs (Intel Xeon).", "r²SCAN relaxation, 4 runs (spin-polarised): from 12 s (8 atoms, 324 k-points, 5 steps) to 29 s (8 atoms, 350 k-points, 10 steps) on 16 vCPUs (Intel Xeon), summing to 85 s.", "r²SCAN single point with band energies (4 atoms, 3,872 k-points, bands at 364 k-points, spin-polarised): 18 s on 16 vCPUs (Intel Xeon).", "r²SCAN single point with density of states (4 atoms, 2,744 k-points, spin-polarised): 25 s on 4 vCPUs (Intel Xeon).", "r²SCAN+SOC single point with density of states (4 atoms, 2,744 k-points): 30 s on 16 vCPUs (Intel Xeon).", "Together these used 57 vCPU-minutes."]}}